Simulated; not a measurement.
{"formula": "BaAuO2", "space_group": "C2/m", "property": "refractive index and optical absorption", "method": {"name": "r²SCAN by independent particles, moved to HSE06's gap, without excitons, local fields, phonons or spin–orbit coupling", "program": "dft", "known_error": "In our tests on 54 crystals with direct gaps over 1.2 eV, it missed the refractive index measured below the gap by 3% on average, while Abbe numbers were about a quarter too high, and absorption near the edge was often only half the measured."}, "notes": ["If p, d or f levels of Au form a band edge, spin–orbit coupling mixes them, which can brighten a weak or forbidden transition, though not one that parity forbids, and can shrink the spread between polarisations.", "If this gap lies between the filled and the empty d levels of Au, excitations within that shell can absorb light far below it.", "The onsets share the error of HSE06's gap. In our one test on a compound with trivalent Cu, Ag or Au, the mixed-valent AgO, HSE06's gap was a few tenths of an eV narrower than the measured one, though it often overstates other metals' gaps between d levels.", "Coordinates of k are in the reciprocal axes of the conventional cell.", "The remaining notes are on the crystal's structure and ground state.", "In our tests on compounds of Rh, Ir, Pd, Pt or Au with oxygen or a halogen, the gap in r²SCAN was typically 30 to 50% narrower than HSE06's, which may itself be too wide."], "structure": {"cell": {"a": 7.334, "b": 10.18, "c": 3.869, "beta": 90.19}, "sites": [["Ba", "4e", 0.25, 0.25, 0], ["Au", "2c", 0, 0, 0.5], ["Au", "2d", 0, 0.5, 0.5], ["O", "4h", 0, 0.1982, 0.5], ["O", "4i", 0.252, 0, 0.7263]], "relaxed_in": "r²SCAN", "starting_structure": "a calculated one from the Materials Project"}, "values": {"refractive_index_at_long_wavelengths": 2.25, "electronic_permittivity": 5.05, "refractive_index_at_589_nm": 2.36, "refractive_index_at_589_nm_by_polarisation": {"at 10° from c": 2.11, "along b": 2.43, "nearly perpendicular to the bc plane": 2.52}, "birefringence_at_long_wavelengths": 0.324, "birefringence_at_589_nm": 0.41, "abbe_number": 14, "onset_of_direct_absorption_at_1_per_μm_eV": 3.31, "onset_above_band_gap_eV": 0.56, "onset_of_direct_absorption_at_10_per_μm_eV": 3.81, "direct_absorption_at_589_nm_per_μm": 0, "efficiency_of_an_ideal_solar_cell_0.5_μm_thick_by_direct_absorption_percent": 2.3}, "ground_state": {"method": "r²SCAN", "program": "dft", "energy_above_hull_meV_per_atom": 54, "magnetic_order": "none"}, "notes_on_the_results": {"notes": ["Every transition is moved up by 1.19 eV, which makes the least direct gap 2.99 eV, as in HSE06. The band gap in HSE06 is 2.74 eV, and without phonons nothing is absorbed between the two.", "The transition across r²SCAN's least direct gap, at the zone-boundary point k = (0, 1, 0), is forbidden or nearly so: its Kane energy 2|p|²/m is under 0.01 eV. No transition at that point up to 3.0 eV higher has a mean Kane energy of 1 eV.", "Direct absorption that is under 1 per μm, but can still matter in a thick piece, begins at the least direct gap of 2.99 eV.", "Some polarisation reaches 1 per μm at 3.28 eV, and at 3.67 eV all of them do, a spread of 0.39 eV. The first polarisation lies along b and the last at 16° from c, 90° apart.", "Up to 10 eV, the mean ε₂, smoothed, has peaks of 7.9 at 4.3 eV, 4.1 at 5.5 eV and 4.6 at 6.4 eV.", "Sunlight (AM1.5G) offers 3.6 mA/cm² above the band gap of 2.74 eV, of which a film 500 nm thick on a mirror, with no reflection at its front, absorbs 1.0 by direct transitions. With only the radiative loss of a perfect absorber with that gap, a film's efficiency would be 2.3%.", "In hindsight, the test on AgO probably shows no error of HSE06's."]}, "run_times": {"this_property": ["HSE06 single point with band energies (8 atoms, 54 k-points, bands at 7 k-points): 14 s on 16 vCPUs (Intel Xeon).", "r²SCAN single point with independent-particle optics, 2 runs (8 atoms, 120 k-points): 16 s (1 k-point for the optics, 23 empty bands) and 6.1 min (40 empty bands) on 4 vCPUs (AMD EPYC).", "Together these used 29 vCPU-minutes."]}}